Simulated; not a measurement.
{"formula": "Rb2NaAlF6", "space_group": "Fm-3m", "property": "lattice thermal conductivity", "of": {"temperature_K": 600}, "method": {"name": "the phonons' Boltzmann equation with three-phonon, four-phonon and isotope scattering, and wave-like tunnelling between branches, on forces from r²SCAN", "program": "The DFT code, phono3py 4.13 and FourPhonon 1.3, with our own scripts for the force constants", "known_error": "In our tests near 300 K, some in PBEsol, crystals that were too anharmonic for this method or had imaginary modes came out at 0.3 to 4 times the measured value."}, "notes": ["The crystal is taken as perfectly ordered, and any mixing of its elements on one kind of site, as in a solid solution, would usually lower the conductivity, and greatly if their masses differ widely.", "Wavevectors q are in the reciprocal axes of the conventional cell.", "The remaining notes are on the crystal's structure and ground state.", "The gap of a halide in r²SCAN is typically 25 to 35% too narrow, by our tests."], "caution": "Some of these results are doubtful; see the notes after them.", "values": {"conductivity_W_per_m_K": null}, "structure": {"cell": {"a": 8.271}, "sites": [["Rb", "8c", 0.25, 0.25, 0.25], ["Na", "4a", 0, 0, 0], ["Al", "4b", 0.5, 0.5, 0.5], ["F", "24e", 0.2794, 0, 0]], "relaxed_in": "r²SCAN", "starting_structure": "a calculated one from the Materials Project"}, "ground_state": {"method": "r²SCAN", "program": "dft", "energy_above_hull_meV_per_atom": 0, "magnetic_order": "none"}, "notes_on_the_results": {"notes": ["The conductivity isn't settled, since at 600 K the calculated widths of its phonons are on average 10.0% of their frequencies, and we trust this perturbation theory only up to 8%. Without four-phonon scattering, whose calculated rates are unsure once they are so high, the mean width would be 5.5%. The fitted force constants give no imaginary phonon.", "The solution itself came to 1.43 W/(m K), as a mean over directions. That and the figures below may be far off, and count as no values. In our tests, crystals that were too anharmonic mostly came out at 0.4 to 0.9 times their measured conductivities, but CuI at 4 times. The force constants were fitted to the forces in 52 randomly displaced supercells, with Born charges found by perturbation theory with r²SCAN.", "The heat capacity is 2.80 MJ/(m³ K). In displacements as large as classical thermal motion's, the cubic forces are 27% of the harmonic ones. The strongest bonds set that figure, which says little of a loosely held atom. Over all the modes, most of which carry little heat, the phonons' widths are on average 10.0% of their frequencies, and would be 5.5% without four-phonon scattering. Four-phonon collisions make 26% of the scattering of those that carry the heat.", "Half of the heat is carried by phonons below 58 cm⁻¹, and nine tenths below 126, in a spectrum that reaches 633 and whose widest gap runs from 419 to 526. Half is carried by free paths of over 9.7 nm, in modes that hold 0.98% of the heat capacity. Half is carried by phonons that are faster than 2.5 km/s, and half by those that live longer than 3.4 ps. These medians follow whichever modes still carry the heat, so more scattering can raise them.", "By frequency, in steps of 50 cm⁻¹ from zero, the shares of the heat are 39, 49, 4, 1, 1, 0 and 2%, with 4% above 350. By branch, counted from the lowest at each wavevector, the first 6 carry 26, 31, 30, 1, 1 and 2%, and the other 24 together 10%.", "These are the 8 modes with the largest shares of the heat on this mesh of 729 wavevectors, each with its number of equivalent wavevectors, its frequency, speed and lifetime, and their joint share: branch 3 at q = (1/9, 1/9, 1/9), ×8, 37 cm⁻¹, 4.7 km/s, 7.7 ps, 8.4%; branch 3 at q = (1/3, 1/9, 1/9), ×24, 66 cm⁻¹, 3.9 km/s, 3.1 ps, 5.1%; branch 2 at q = (1/9, 1/9, 1/9), ×8, 21 cm⁻¹, 2.6 km/s, 12 ps, 4.0%; branch 1 at q = (1/9, 1/9, 1/9), ×8, 21 cm⁻¹, 2.6 km/s, 12 ps, 4.0%; branch 3 at q = (2/9, 2/9, 0), ×12, 58 cm⁻¹, 4.1 km/s, 3.7 ps, 3.7%; branch 2 at q = (1/3, 1/9, 1/9), ×24, 41 cm⁻¹, 2.5 km/s, 5.1 ps, 3.5%; branch 3 at q = (2/9, 0, 0), ×6, 41 cm⁻¹, 4.3 km/s, 4.8 ps, 3.2%; branch 1 at q = (1/3, 1/9, 1/9), ×24, 40 cm⁻¹, 2.5 km/s, 4.0 ps, 2.8%. The modes nearest Γ also stand for the longer waves that the mesh misses, so their shares, and those of the lowest frequencies, depend on the mesh. The four-phonon rates are sampled at random, so the lifetime and share of a mode that is scattered mostly that way can be far off.", "It would be 41% higher without four-phonon scattering, the same with one isotope of each element, and 1% lower by relaxation times, which treat every collision as resisting the flow. Tunnelling between modes gives 19% of it, or 0.28 W/(m K), which is left out of the shares of the heat above. Our own correction for the longest sound waves, which phono3py's mesh samples poorly, gives 11% of the conductivity. In grains of 100 nm, whose walls scatter every phonon, it is 1.29 W/(m K), or 90% as much. That includes 0.28 W/(m K) of tunnelling, which was calculated again with the walls' scattering added to the modes' widths. Of the heat in those grains, tunnelling aside, half is carried below 61 cm⁻¹ and nine tenths below 138, and the lowest three branches carry 85%. Tunnelling isn't calculated again for the mean values without four-phonon scattering and with one isotope of each element, but is held at 0.28 W/(m K).", "By the fitted force constants, the lowest optical mode at Γ is 103 cm⁻¹, with 100% of its kinetic energy on Rb; and the lowest mode of the waves that double the cell, at L, is 72 cm⁻¹, moving the atoms mostly across the wavevector, with 69% of its kinetic energy on Rb and 24% on F. A mode can be low because its atoms are heavy, so these shares needn't show which atom is held most loosely.", "At 600 K its phonons are strongly damped. Heat then also shifts their frequencies, which is left out, and can change the value by a third or more.", "A separate calculation of its harmonic spectrum, by frozen waves, found no imaginary mode at its own wavevectors."]}, "run_times": {"this_property": ["Drawing of randomly displaced supercells: 1 s on 4 vCPUs (AMD EPYC).", "r²SCAN single point, 45 runs: from 7 s (30 atoms, 12 k-points) to 99 s (50 atoms, 9 k-points) on 4 vCPUs, summing to 17 min.", "r²SCAN single point, 11 runs (50 atoms): from 6 s to 12 s (both of those: 9 k-points) on 16 vCPUs, summing to 1.8 min.", "r²SCAN DFPT permittivity and Born charges with their ground state (10 atoms, 4×4×4 k-mesh, further k-points of its own for the field's response): 7 s on 4 vCPUs (AMD EPYC 9R45).", "phono3py and FourPhonon, phonon Boltzmann transport with three-phonon scattering and randomly sampled four-phonon processes, after a fit of force constants to given forces (10 atoms, 729 three-phonon q-points): 47 s on 16 vCPUs (AMD EPYC).", "Together these used 1.9 vCPU-hours."]}}